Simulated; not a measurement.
{"formula": "Ba3Au4Ga4", "space_group": "Immm", "property": "surface energy and work function", "of": {"face": "(1 0 0)", "termination": "Ba3Au4Ga4, with Ba3Au4Ga4 at 2.30 Å beneath it as cut"}, "method": {"name": "r²SCAN on a slab", "program": "dft", "known_error": "In our r²SCAN tests, work functions were 0.2 eV too low on average and up to 0.7 (37 faces of 16 crystals), and five elements' mean surface energies within 21% of measurement; compounds' are untested."}, "notes": ["The surface stress is rough: in our test on one face of a metal, it went from 0.8 to 1.9 N/m with the mesh and the thickness.", "The cut breaks 16.2 Ba–Au (3.44 to 3.57 Å), 12.9 Ba–Ga (3.52 to 3.55 Å), 3.2 Au–Ga (2.67 Å) and 3.2 Ga–Ga (3.26 Å) bonds per nm², for the two new faces together.", "The slab is bare and stoichiometric. A learned potential (PET-OMat) chose its cut and starting positions, from which r²SCAN relaxed it. A reconstruction may have been missed, and no other thickness was tried.", "The values leave out spin–orbit coupling."], "values": {"surface_energy_J_per_m2": 0.73, "work_function_eV": 3.16, "tensile_surface_stress_averaged_over_directions_N_per_m": 0.6, "outer_atoms_move_out_from_slab_middle_A": {"Ba": {"least": -0.38, "greatest": 0.03}, "Au": -0.11, "Ga": {"least": -0.01, "greatest": 0.12}}}, "structure": {"cell": {"a": 4.597, "b": 4.628, "c": 26.705}, "sites": [["Ba", "2a", 0, 0, 0], ["Ba", "4j", 0.5, 0, 0.3496], ["Au", "4i", 0, 0, 0.4455], ["Au", "4j", 0.5, 0, 0.1991], ["Ga", "4i", 0, 0, 0.2499], ["Ga", "4j", 0.5, 0, 0.1012]], "relaxed_in": "r²SCAN", "starting_structure": "a calculated one from the Alexandria database", "slab": {"atoms": 55, "thickness_A": 11.5, "surface_cell": {"a": 4.63, "b": 26.7, "gamma": 90.0}}}, "ground_state": {"method": "r²SCAN", "program": "dft", "energy_above_hull_meV_per_atom": 39, "magnetic_order": "none"}, "run_times": {"this_property": ["The learned potential PET-OMat, first guess at the structure, which DFT may not use (11 atoms): 9 s on 4 vCPUs (Intel Xeon).", "The learned potential PET-OMat, screening and relaxations of candidate slabs, 3 runs (at most 112 atoms): from 48 s (1 face) to 5.3 min (15 faces) on 16 vCPUs, summing to 7.5 min.", "r²SCAN relaxation in a fixed cell (44 atoms, 18 k-points, cell with vacuum, 5 steps): 7 s on one H100 GPU.", "r²SCAN relaxation in a fixed cell, 2 runs (55 atoms, 16 k-points, cell with vacuum, 4 steps): 63 s to 1.9 min each on 16 vCPUs.", "r²SCAN single point, 5 runs: from 53 s (55 atoms, 36 k-points, cell with vacuum) to 2.3 min (44 atoms, 36 k-points, cell with vacuum) on 16 vCPUs, summing to 7.7 min.", "r²SCAN single point (11 atoms, 828 k-points): 2.8 min on 4 vCPUs (AMD EPYC 9R45).", "Together these used 5.0 vCPU-hours and 7 s of an H100.", "These runs were for 3 cuts of its faces together."]}}